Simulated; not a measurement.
{"molecule": "MoO2(OiPr)", "what": "The cross section and rate for the ionisation of isopropoxodioxomolybdenum by electrons, with its polarisability, in the gas", "formula": "C3H7MoO3", "ligands": {"OiPr": "isopropoxo"}, "about": "Each species is calculated as one molecule in vacuum, in its lowest form found. Molecules are chosen to fill series, and some have never been made.", "series": ["The ions of MoO2X, in the gas"], "method": {"structure": "The lowest form found of the neutral, a doublet, from starts that the learned potential OrbMol-v2 proposed. It was relaxed in ωB97X-D3(BJ), in PySCF.", "cross_section": "The binary-encounter-Bethe (BEB) model of Kim and Rudd (Phys. Rev. A 50, 3954), a formula with no fitted constant, on the binding and kinetic energies of Hartree–Fock orbitals from PySCF 2.15.1. Those are in def2-TZVP. The level with the largest share (79%) of the orbital that ωB97X-D3(BJ)'s ion lacks is moved to ωB97M-V's vertical ionisation energy, as is any that lies above that, and the others keep Hartree–Fock's energies, which are often too deep. The rates depend strongly on those levels, so they're rougher than the peak. It's the total over all the ions that a collision gives, but leaves out excitation followed by autoionisation. Orbitals of like energies are listed together. Atoms beyond Ne have that basis uncontracted, and SBKJC core potentials, after Huo and Kim (Chem. Phys. Lett. 319, 576). Ionisation from those cores is left out.", "on_G₀W₀'s_levels": "The same sum, on ωB97X-D3(BJ)'s orbitals in that basis, with their binding energies from PySCF's G₀W₀ (density-fitted, by analytic continuation), and with no level moved. Each estimates a band of the photoelectron spectrum, without spin–orbit coupling, though beyond about 20 eV a real band often breaks up into satellites. Levels that DFT puts deeper than 40 eV only keep DFT's energies, and are marked so. A level's make-up is Löwdin's, in the free atoms' orbitals. Each spin has levels of its own, which only roughly stand for the ion's multiplets.", "dipole_and_polarisability": "ωB97M-V without its VV10 term, in PySCF, with all electrons in x2c-TZVPPall and diffuse functions. The polarisability is the electronic part alone, from the dipole in small static fields."}, "checks_against_measurements": ["On 1 measured peak cross section of a transition metal's compound, BEB on Hartree–Fock's levels is off by 0.30 Å² (2.0%), but that is too few to judge. BEB on G₀W₀'s levels is off by 9.7%.", "The rates, and the cross sections away from the peak, aren't checked.", "On 23 measured first photoelectron bands of transition metals' compounds (mostly closed shells), G₀W₀ is off by a mean of 0.25 eV (2.6%) and at most 0.7 eV, which passes the limit of 5% that was set beforehand. Their deeper levels aren't checked.", "On 16 measured polarisabilities (of hydrides, halides, three metallocenes and OsO4), ωB97M-V is off by a mean of 0.31 Å³ (3.6%), which passes the limit of 6% that was set beforehand, as do its trends. It had no case like this one, so this counts as unchecked."], "vertical_ionisation_energy_eV": {"ωB97M-V": 8.83, "PBE0-D3(BJ)": 8.75, "r²SCAN-D4": 8.56, "B2GP-PLYP-D3(BJ)": 8.35, "CCSD(T)": 8.6}, "Hartree–Fock_orbitals_[binding_eV,kinetic_eV,electrons]": [[10.5, 47.8, 1, "moved to the ionisation energy"], [11.7, 51.1, 1], [12.5, 57.3, 2], [12.7, 52.4, 1], [12.8, 45.6, 1], [13.2, 42.3, 1], [13.6, 65.0, 1], [14.1, 42.9, 1], [14.1, 51.9, 2], [14.5, 42.9, 3], [14.9, 40.8, 1], [15.1, 48.5, 1], [15.2, 30.0, 1], [15.2, 33.3, 1], [15.6, 41.5, 2], [16.1, 54.6, 3], [16.4, 55.0, 2], [17.3, 41.9, 2], [17.8, 40.8, 2], [18.6, 36.3, 2], [22.4, 41.6, 2], [26.0, 35.2, 2], [28.8, 41.5, 2], [32.8, 81.2, 2], [34.4, 84.2, 2], [36.8, 70.7, 2], [51.6, 51.8, 1], [53.6, 49.6, 2], [55.5, 49.8, 3], [84.3, 33.1, 1], [86.4, 32.9, 1], [306.4, 435.9, 6], [560.1, 794.5, 6]], "BEB_cross_section_Å²": {"10 eV": 0.0796, "12 eV": 0.229, "15 eV": 0.957, "20 eV": 3.85, "30 eV": 8.73, "50 eV": 13.3, "70 eV": 14.8, "100 eV": 15.0, "200 eV": 12.6, "500 eV": 7.76, "1000 eV": 4.79}, "its_peak": {"eV": 88, "Å²": 15.1}, "BEB_rate_coefficient_for_Maxwellian_electrons_m³_per_s": {"kT = 2 eV": {"value": 1.9e-16, "with_the_methods'_highest_and_lowest_ionisation_energies": [1.9e-16, 2.3e-16]}, "kT = 3 eV": {"value": 1.8e-15, "with_the_methods'_highest_and_lowest_ionisation_energies": [1.8e-15, 1.9e-15]}, "kT = 5 eV": {"value": 1.4e-14, "with_the_methods'_highest_and_lowest_ionisation_energies": [1.4e-14, 1.4e-14]}, "kT = 10 eV": {"value": 8.5e-14, "with_the_methods'_highest_and_lowest_ionisation_energies": [8.5e-14, 8.6e-14]}}, "on_G₀W₀'s_levels": {"G₀W₀_levels_[binding_eV,kinetic_eV,electrons,make-up]": [[8.9, 45.7, 1, "50% Mo 4d, 26% O 2p"], [11.1, 63.1, 4, "85% O 2p"], [11.4, 54.7, 2, "67% O 2p"], [12.1, 58.9, 1, "75% O 2p"], [12.5, 51.6, 2, "54% O 2p"], [12.7, 49.7, 1, "38% O 2p, 29% C 2p"], [13.3, 38.4, 2, "46% C 2p, 29% H 1s"], [13.4, 52.6, 2, "56% O 2p, 32% Mo 4d"], [13.6, 41.7, 2, "33% C 2p, 30% O 2p"], [14.2, 37.0, 2, "44% C 2p, 28% H 1s"], [14.2, 47.1, 4, "39% O 2p, 26% C 2p"], [14.5, 47.7, 2, "42% O 2p, 21% C 2p"], [15.6, 39.2, 2, "45% C 2p, 32% O 2p"], [16.3, 37.6, 2, "52% C 2p"], [17.1, 36.9, 2, "44% C 2p, 28% O 2p"], [20.1, 43.3, 2, "25% C 2s, 24% H 1s"], [23.1, 36.1, 2, "48% C 2s, 32% H 1s"], [25.1, 43.5, 2, "52% C 2s, 21% H 1s"], [27.8, 84.0, 4, "82% O 2s"], [31.1, 70.5, 2, "64% O 2s"], [47.4, 50.4, 2, "96% Mo 4p", "DFT's"], [48.3, 49.8, 4, "94% Mo 4p", "DFT's"], [74.9, 33.1, 2, "96% Mo 4s", "DFT's"], [280.5, 435.5, 6, "99% C 1s", "DFT's"], [523.5, 793.8, 6, "100% O 1s", "DFT's"]], "BEB_cross_section_Å²": {"10 eV": 0.0787, "12 eV": 0.376, "15 eV": 1.86, "20 eV": 5.61, "30 eV": 11.2, "50 eV": 16.1, "70 eV": 17.6, "100 eV": 17.6, "200 eV": 14.6, "500 eV": 8.86, "1000 eV": 5.45}, "its_peak": {"eV": 84, "Å²": 17.8}, "BEB_rate_coefficient_for_Maxwellian_electrons_m³_per_s": {"kT = 2 eV": 3e-16, "kT = 3 eV": 2.7e-15, "kT = 5 eV": 2e-14, "kT = 10 eV": 1.1e-13}, "agreement": "Its first level, at 8.87 eV, is within 1% of ωB97M-V's vertical ionisation energy. Its peak is 18% above that on Hartree–Fock's levels, and its rate at kT = 3 eV is 55% above theirs."}, "in_ωB97M-V": {"dipole_moment_D": 4.28, "mean_polarisability_Å³": 12.9}, "atoms_in_ωB97X-D3(BJ)_Å": "Mo 0.000 0.000 0.000; O -0.548 0.072 1.587; O -0.460 1.336 -0.914; C 3.703 0.519 -0.133; C 2.898 -0.473 -0.962; C 2.612 0.018 -2.373; O 1.670 -0.750 -0.276; H 3.854 0.138 0.887; H 4.688 0.694 -0.593; H 3.172 1.484 -0.074; H 3.433 -1.437 -1.003; H 3.552 0.187 -2.921; H 2.018 -0.722 -2.931; H 2.053 0.969 -2.345", "run_times": ["ωB97X-D3(BJ) relaxations of a neutral species, with its vibrations, and its single points in four functionals and with spin–orbit coupling, and its ions at that structure, its Hartree–Fock orbitals and its dipole in small fields, in PySCF (14 atoms): 1,164 s on 8 vCPUs (AMD EPYC).", "ωB97X-D3(BJ) single points of a neutral and its cation, with the neutral's Hartree–Fock orbitals and G0W0 levels, in PySCF (14 atoms): 127 s on 8 vCPUs (Intel Xeon)."]}